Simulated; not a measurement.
{"formula": "ScAgAuIn", "space_group": "F-43m", "property": "relaxed structure and formation energy", "method": {"name": "r²SCAN", "program": "our DFT code", "known_error": "On alloys and other crystals with few anions or none in our tests, it missed measured formation enthalpies by 0.05 eV per atom and volumes by 1.5% on average. Its competing phases and elements may have used any of our builds. Put on one zero, their energies agreed within 0.13 meV per atom in nine of ten, but about one magnetic run in fifty ended in another state."}, "notes": ["A learned potential took the relaxation's first steps, and DFT finished it. No distortion of lower symmetry was looked for, except any that an order of spins or orbitals brings, so the crystal may be unstable against one.", "The values with spin–orbit coupling rest on a further run, with no atom moved. All the others leave it out. In our tests on six compounds, our DFT code and VASP differed by 0.01 eV per atom on average in the coupling's effect on the formation energy.", "The hull is built from a list of measured and predicted phases of these elements, in the same method. Most of those were relaxed by a learned potential and then loosely by DFT, which in a few left the potential's cell as it was.", "In our tests the cohesive energies of 22 transition metals missed by 0.4 eV per atom on average, and a compound carries its elements' errors in proportion.", "The states at the Fermi level are averaged over about 0.1 eV.", "The formation energy is relative to hcp Sc (ferromagnetic in r²SCAN, unlike the real metal; the moments lower that metal by about 40 meV per Sc atom), fcc Ag, fcc Au and tetragonal In.", "Our list of phases has no other structure of this formula, so none was compared."], "values": {"formation_energy_eV_per_atom": -0.529, "energy_above_hull_meV_per_atom": 31, "cohesive_energy_eV_per_atom": 3.71, "band_gap_eV": 0.0, "states_at_fermi_level_per_eV_per_atom": 0.37, "unenhanced_sommerfeld_coefficient_mJ_per_K2_per_mol_of_atoms": 0.88, "density_g_per_cm3": 10.12, "volume_Å3_per_atom": 19.05, "magnetic_order": "none", "formation_energy_with_spin_orbit_eV_per_atom": -0.542, "band_gap_with_spin_orbit_eV": 0.0, "states_at_fermi_level_with_spin_orbit_per_eV_per_atom": 0.4, "dimensions_of_bonding": 3, "is_polar": false, "nearest_neighbours_Å": {"Ag–In": 2.91, "Sc–Ag": 2.91, "Sc–Au": 2.91}, "neighbours": {"Sc": "4 Au at 2.91 Å, 4 Ag at 2.91 Å and 6 In at 3.36 Å", "Ag": "4 Sc at 2.91 Å, 4 In at 2.91 Å and 6 Au at 3.36 Å", "Au": "4 Sc at 2.91 Å, 4 In at 2.91 Å and 6 Ag at 3.36 Å", "In": "4 Ag at 2.91 Å, 4 Au at 2.91 Å and 6 Sc at 3.36 Å"}, "lowest_mixture_of_other_formulas": [{"formula": "ScAuIn", "space_group": "P-62c", "share_of_atoms": 0.75, "formation_energy_eV_per_atom": -0.748, "structure_is_by_analogy": true}, {"formula": "Ag", "share_of_atoms": 0.25}], "energy_above_that_mixture_meV_per_atom": 31}, "structure": {"cell": {"a": 6.73}, "sites": [["Sc", "4a", 0, 0, 0], ["Ag", "4c", 0.25, 0.25, 0.25], ["Au", "4d", 0.75, 0.75, 0.75], ["In", "4b", 0.5, 0.5, 0.5]], "relaxed_in": "r²SCAN", "before_relaxation": {"source": "a calculated one from the Alexandria database", "space_group": "F-43m", "cell": {"a": 6.785}, "sites": [["Sc", "4a", 0, 0, 0], ["Ag", "4c", 0.25, 0.25, 0.25], ["Au", "4d", 0.75, 0.75, 0.75], ["In", "4b", 0.5, 0.5, 0.5]]}}, "notes_on_the_results": {"notes": ["No lower state came from starting with parallel or opposed spins."]}, "run_times": {"relaxation_and_ground_state": ["The learned potential PET-MAD, first guess at the structure, which DFT may not use (4 atoms): 10 s on 4 vCPUs (AMD EPYC).", "Our DFT code, r²SCAN single point, 8 runs: from 5 s (4 atoms, 8×8×8 k-mesh, light settings) to 19 s (8 atoms, 256 k-points, spin-polarised, light settings) on 4 vCPUs (AMD EPYC), summing to 72 s.", "Our DFT code, r²SCAN relaxation, 2 runs (4 atoms, 4 steps): 9 s (8×8×8 k-mesh) and 20 s (14×14×14 k-mesh) on 4 vCPUs (AMD EPYC).", "Our DFT code, r²SCAN single point with band energies (4 atoms, 8×8×8 k-mesh, bands at 108 k-points): 9 s on 4 vCPUs (AMD EPYC).", "Our DFT code, r²SCAN single point with density of states (4 atoms, 12×12×12 k-mesh): 14 s on 4 vCPUs (AMD EPYC).", "Our DFT code, r²SCAN+SOC single point with density of states (4 atoms, 12×12×12 k-mesh): 10 s on 16 vCPUs (AMD EPYC).", "Together these used 12 vCPU-minutes."]}}